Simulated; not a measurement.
{"molecule": "MnMe", "what": "The cross section and rate for the ionisation of methylmanganese by electrons, with its polarisability, in the gas", "formula": "CH3Mn", "ligands": {"Me": "methyl"}, "about": "Each species is calculated as one molecule in vacuum, in its lowest form found. Molecules are chosen to fill series, and some have never been made.", "series": ["The ions of MMe, in the gas", "The ions of MnX, in the gas", "The ions of MnMe(CO)ₙ, in the gas"], "method": {"structure": "The lowest form found of the neutral, a septet, from starts that the learned potential OrbMol-v2 proposed. It was relaxed in ωB97X-D3(BJ), in PySCF.", "cross_section": "The binary-encounter-Bethe (BEB) model of Kim and Rudd (Phys. Rev. A 50, 3954), a formula with no fitted constant, on the binding and kinetic energies of Hartree–Fock orbitals from PySCF 2.15.1. Those are in def2-TZVP. The level with the largest share (99%) of the orbital that ωB97X-D3(BJ)'s ion lacks is moved to ωB97M-V's vertical ionisation energy, as is any that lies above that, and the others keep Hartree–Fock's energies, which are often too deep. The rates depend strongly on those levels, so they're rougher than the peak. It's the total over all the ions that a collision gives, but leaves out excitation followed by autoionisation. Orbitals of like energies are listed together. Atoms beyond Ne have that basis uncontracted, and SBKJC core potentials, after Huo and Kim (Chem. Phys. Lett. 319, 576). Ionisation from those cores is left out.", "on_G₀W₀'s_levels": "The same sum, on ωB97X-D3(BJ)'s orbitals in that basis, with their binding energies from PySCF's G₀W₀ (density-fitted, by analytic continuation), and with no level moved. Each estimates a band of the photoelectron spectrum, without spin–orbit coupling, though beyond about 20 eV a real band often breaks up into satellites. Levels that DFT puts deeper than 40 eV only keep DFT's energies, and are marked so. A level's make-up is Löwdin's, in the free atoms' orbitals. Each spin has levels of its own, which only roughly stand for the ion's multiplets.", "dipole_and_polarisability": "ωB97M-V without its VV10 term, in PySCF, with all electrons in x2c-TZVPPall and diffuse functions. The polarisability is the electronic part alone, from the dipole in small static fields."}, "checks_against_measurements": ["On 1 measured peak cross section of a transition metal's compound, BEB on Hartree–Fock's levels is off by 0.30 Å² (2.0%), but that is too few to judge. BEB on G₀W₀'s levels is off by 9.7%.", "The rates, and the cross sections away from the peak, aren't checked.", "On 23 measured first photoelectron bands of transition metals' compounds (mostly closed shells), G₀W₀ is off by a mean of 0.25 eV (2.6%) and at most 0.7 eV, which passes the limit of 5% that was set beforehand. Their deeper levels aren't checked.", "On 16 measured polarisabilities (of hydrides, halides, three metallocenes and OsO4), ωB97M-V is off by a mean of 0.31 Å³ (3.6%), which passes the limit of 6% that was set beforehand, as do its trends. It had no case like this one, so this counts as unchecked."], "doubts": ["Some of these results are doubtful; see the notes after them."], "vertical_ionisation_energy_eV": {"ωB97M-V": 6.67, "PBE0-D3(BJ)": 6.66, "r²SCAN-D4": 6.7, "B2GP-PLYP-D3(BJ)": 6.67, "CCSD(T)": 6.75}, "Hartree–Fock_orbitals_[binding_eV,kinetic_eV,electrons]": [[6.8, 18.0, 1, "moved to the ionisation energy"], [9.8, 28.4, 1], [10.4, 26.4, 1], [13.6, 31.4, 2], [13.7, 24.7, 2], [17.1, 168.8, 5], [23.9, 32.9, 2], [60.4, 92.2, 3], [75.0, 94.7, 3], [99.4, 50.4, 1], [111.7, 51.3, 1], [303.7, 435.9, 2]], "BEB_cross_section_Å²": {"8 eV": 0.332, "10 eV": 0.812, "12 eV": 1.44, "15 eV": 2.42, "20 eV": 4.01, "30 eV": 5.94, "50 eV": 7.21, "70 eV": 7.3, "100 eV": 6.95, "200 eV": 5.5, "500 eV": 3.31, "1000 eV": 2.04}, "its_peak": {"eV": 64, "Å²": 7.32}, "BEB_rate_coefficient_for_Maxwellian_electrons_m³_per_s": {"kT = 2 eV": {"value": 9.4e-16, "with_the_methods'_highest_and_lowest_ionisation_energies": [9e-16, 9.5e-16]}, "kT = 3 eV": {"value": 4.3e-15, "with_the_methods'_highest_and_lowest_ionisation_energies": [4.2e-15, 4.4e-15]}, "kT = 5 eV": {"value": 1.8e-14, "with_the_methods'_highest_and_lowest_ionisation_energies": [1.8e-14, 1.8e-14]}, "kT = 10 eV": {"value": 6.8e-14, "with_the_methods'_highest_and_lowest_ionisation_energies": [6.7e-14, 6.8e-14]}}, "on_G₀W₀'s_levels": {"G₀W₀_levels_[binding_eV,kinetic_eV,electrons,make-up]": [[6.8, 22.6, 1, "49% Mn 4s, 29% C 2p"], [9.5, 33.3, 1, "71% C 2p"], [10.1, 36.5, 1, "47% C 2p, 41% Mn 4s"], [12.6, 105.6, 2, "50% Mn 3d, 28% C 2p"], [13.1, 25.4, 2, "58% C 2p, 39% H 1s"], [13.2, 150.5, 1, "87% Mn 3d"], [13.5, 173.0, 2, "99% Mn 3d"], [13.8, 93.8, 2, "50% Mn 3d, 30% C 2p"], [21.1, 33.6, 2, "52% C 2s, 42% H 1s"], [55.7, 92.3, 3, "100% Mn 3p", "DFT's"], [62.3, 94.3, 3, "100% Mn 3p", "DFT's"], [88.6, 50.2, 1, "99% Mn 3s", "DFT's"], [94.8, 51.0, 1, "99% Mn 3s", "DFT's"], [278.1, 435.6, 2, "99% C 1s", "DFT's"]], "BEB_cross_section_Å²": {"8 eV": 0.257, "10 eV": 0.696, "12 eV": 1.29, "15 eV": 2.32, "20 eV": 3.96, "30 eV": 5.99, "50 eV": 7.41, "70 eV": 7.63, "100 eV": 7.4, "200 eV": 6.01, "500 eV": 3.68, "1000 eV": 2.28}, "its_peak": {"eV": 70, "Å²": 7.63}, "BEB_rate_coefficient_for_Maxwellian_electrons_m³_per_s": {"kT = 2 eV": 8.2e-16, "kT = 3 eV": 4e-15, "kT = 5 eV": 1.7e-14, "kT = 10 eV": 6.7e-14}, "agreement": "Its first level, at 6.78 eV, is 2% above ωB97M-V's vertical ionisation energy. Its peak is 4% above that on Hartree–Fock's levels, and its rate at kT = 3 eV is 9% below theirs."}, "in_ωB97M-V": {"dipole_moment_D": 0.55, "mean_polarisability_Å³": 10.8}, "atoms_in_ωB97X-D3(BJ)_Å": "Mn 0.000 0.000 0.000; C 0.849 -0.556 1.861; H 0.946 -1.645 1.954; H 1.850 -0.130 1.994; H 0.237 -0.213 2.705", "notes_on_the_results": {"doubts": ["The methods disagree on the spin of MnMe: the quintet is lower in ωB97M-V, by up to 0.18 eV. The relaxed MnMe is taken as the septet in every method."]}, "run_times": ["ωB97X-D3(BJ) relaxations of a neutral species, with its vibrations, and its single points in four functionals and with spin–orbit coupling, and its ions at that structure, its Hartree–Fock orbitals and its dipole in small fields, in PySCF (5 atoms): 231 s on 4 vCPUs (AMD EPYC).", "ωB97X-D3(BJ) single points of a neutral and its cation, with the neutral's Hartree–Fock orbitals and G0W0 levels, in PySCF (5 atoms): 28 s on 4 vCPUs (AMD EPYC)."]}